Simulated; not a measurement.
{"formula": "Er2S3", "space_group": "P2_1/m", "property": "relaxed structure and ground state", "method": {"name": "PBE", "program": "VASP 6.6.1", "in_general": "The crystal is relaxed with density functional theory in VASP, a plane-wave PAW code, using PBE, a GGA functional, with spin. DFT starts from a learned potential's guess (PET-MAD or PET-OMat) where that lies near the starting structure, and from the starting structure too where the guess goes far. A few collinear magnetic orders are tried wherever a moment survives, and the relaxation keeps the starting symmetry unless such an order lowers it. All this is at 0 K, for perfectly ordered crystals, without zero-point energy, spin–orbit coupling, a Hubbard U or long-range dispersion forces. VASP gives the energies, forces and stresses, and our own optimiser moves the atoms and the cell, with the stress corrected for the finite cutoff.", "caveats": ["Holding 4f in the core can leave false steps in formation energy against La and Lu, which keep it in the valence. We haven't measured them in PBE. A frozen 4f shell overstates the lanthanides' contraction. In our r²SCAN tests against measured cells, insulators' volumes were typically 2% too large with Pr or Nd and 1 to 2% too small with Dy to Tm, against 0.5% too large with Y, La or Lu.", "Our PAW files hold the 4f electrons of Er in the core, as those of a trivalent ion, so its 4f moments and levels are left out unless a method treats that shell by name."]}, "notes": ["Er is calculated as trivalent, with its 4f electrons held in the core, so their moment and levels are left out.", "Holding 4f in the core can leave false steps in formation energy against La and Lu, which keep it in the valence. We haven't measured them in PBE. A frozen 4f shell overstates the lanthanides' contraction. In our r²SCAN tests against measured cells, insulators' volumes were typically 2% too large with Pr or Nd and 1 to 2% too small with Dy to Tm, against 0.5% too large with Y, La or Lu."], "structure": {"cell": {"a": 10.113, "b": 3.993, "c": 17.552, "beta": 98.61}, "sites": [["Er", "2e", 0.0131, 0.25, 0.1002], ["Er", "2e", 0.311, 0.25, 0.4794], ["Er", "2e", 0.3119, 0.25, 0.7793], ["Er", "2e", 0.3761, 0.25, 0.0703], ["Er", "2e", 0.67, 0.25, 0.7181], ["Er", "2e", 0.9512, 0.25, 0.3853], ["S", "2e", 0.1329, 0.25, 0.9689], ["S", "2e", 0.1817, 0.25, 0.3191], ["S", "2e", 0.231, 0.25, 0.6272], ["S", "2e", 0.4478, 0.25, 0.9247], ["S", "2e", 0.4926, 0.25, 0.2318], ["S", "2e", 0.5485, 0.25, 0.5757], ["S", "2e", 0.7899, 0.25, 0.8683], ["S", "2e", 0.8627, 0.25, 0.2176], ["S", "2e", 0.8847, 0.25, 0.5323]], "relaxed_in": "PBE", "starting_structure": "a measured one from the Crystallography Open Database", "before_relaxation": {"space_group": "P2_1/m", "cell": {"a": 10.072, "b": 3.976, "c": 17.389, "beta": 98.66}, "sites": [["Er", "2e", 0.0132, 0.25, 0.1014], ["Er", "2e", 0.311, 0.25, 0.4794], ["Er", "2e", 0.313, 0.25, 0.7796], ["Er", "2e", 0.3755, 0.25, 0.07], ["Er", "2e", 0.6705, 0.25, 0.7188], ["Er", "2e", 0.9508, 0.25, 0.3849], ["S", "2e", 0.1331, 0.25, 0.9685], ["S", "2e", 0.1795, 0.25, 0.3171], ["S", "2e", 0.2321, 0.25, 0.6269], ["S", "2e", 0.4474, 0.25, 0.9244], ["S", "2e", 0.4925, 0.25, 0.2323], ["S", "2e", 0.5481, 0.25, 0.5762], ["S", "2e", 0.7892, 0.25, 0.8688], ["S", "2e", 0.863, 0.25, 0.2176], ["S", "2e", 0.8847, 0.25, 0.5335]]}}, "values": {"volume_Å3_per_atom": 23.36, "density_g_per_cm3": 6.12, "formation_energy_eV_per_atom": -2.076, "band_gap_eV": 1.46, "least_direct_gap_eV": 1.46, "magnetic_order_without_4f_moments": "none"}, "measured": ["Measured at an unlisted temperature: a = 10.072 Å, b = 3.976 Å, c = 17.389 Å and β = 98.66° (Journal of Alloys and Compounds 323, 91, 2001; COD 1526828). The relaxed volume is 1.8% larger. In the measured cell, the relaxed fractional coordinates put every atom within 0.04 Å of its measured place."], "notes_on_the_results": {"notes": ["Relaxed Er₂S₃: space group P2_1/m, 30 atoms in the primitive cell, 23.36 Å³ per atom, 6.12 g/cm³", "Neighbours: Er1 and Er3 have 6 S at 2.66 to 2.84 Å [ErS₆ octahedron, angles 77 to 108°]. Er2, Er4 and Er6 have 7 S at 2.67 to 2.95 Å. Er5 has 6 S at 2.62 to 2.81 Å [ErS₆ octahedron, angles 84 to 98°]. S1, S2 and S3 have 4 Er at 2.64 to 2.92 Å. S4 and S6 have 4 Er at 2.62 to 2.76 Å. S5 and S7 have 5 Er at 2.73 to 2.92 Å. S8 has 4 Er (2 at 2.67, 1 at 2.74 and 1 at 2.95 Å). S9 has 5 Er (1 at 2.76, 2 at 2.80 and 2 at 2.85 Å). The shortest Er–Er distance is 3.76 Å.", "Formation energy: −2.076 eV per atom, from hcp Er (space group P6_3/mmc) and orthorhombic S₈ (space group Fddd).", "Magnetism: no moments survive from a start with parallel spins. Er's 4f moment is left out, since its 4f electrons are held in the core.", "Band gap (PBE): 1.46 eV, direct, at Γ."]}, "run_times": {"this_calculation": ["The learned potential PET-OMat, first guess at the structure, which DFT may not use (30 atoms): 8 s on 4 vCPUs (Intel Xeon).", "VASP, PBE single point, 2 runs (30 atoms): 1.9 min (8 k-points, spin-polarised, light settings) and 2.2 min (30 k-points) on 32 vCPUs (AMD EPYC).", "The learned potential PET-OMat, finite-difference Hessian to precondition DFT's relaxation (30 atoms): 10 s on 4 vCPUs (Intel Xeon).", "VASP, PBE relaxation (30 atoms, 8 k-points, 3 steps): 3.0 min on 32 vCPUs (AMD EPYC).", "VASP, PBE single point with band energies (30 atoms, 16 k-points, bands at 57 k-points): 6.3 min on 32 vCPUs (AMD EPYC).", "Together these used 7.1 vCPU-hours."]}}